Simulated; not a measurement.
{"formula": "Cu2MnGeS4", "space_group": "I-42m", "property": "band gap", "method": {"name": "HSE06, without phonons or spin–orbit coupling", "program": "dft", "known_error": "In our tests on 44 magnetic insulators of 3d metals, HSE06 missed the measured gap, mostly an edge of absorption, by 0.7 eV on average, and was usually too wide."}, "notes": ["Whether the gap is direct is judged in the zone of the magnetic cell, which is twice as large as the crystal's primitive cell and folds its bands.", "The remaining notes are on the crystal's structure and ground state.", "r²SCAN can choose the wrong magnetic order, or give one to a crystal that really has none."], "structure": {"cell": {"a": 5.39, "c": 10.455}, "sites": [["Cu", "4d", 0, 0.5, 0.25], ["Mn", "2a", 0, 0, 0], ["Ge", "2b", 0, 0, 0.5], ["S", "8i", 0.2364, 0.2364, 0.3712]], "relaxed_in": "r²SCAN", "starting_structure": "a calculated one from the Alexandria database"}, "values": {"band_gap_eV": 1.92, "gap_type": "direct", "least_direct_gap_eV": 1.92}, "measured": ["Measured on Cu2MnGeS4 (orthorhombic wurtz-stannite, Pmn21): band gap 2.21 eV (powder, diffuse reflectance UV-vis-NIR).", "Measured on Cu2MnGeS4 (Pmn21): band gap 1.9 eV.", "Measured on Cu2MnGeS4 (Pmn21): band gap 2.21 eV."], "ground_state": {"method": "r²SCAN", "program": "dft", "energy_above_hull_meV_per_atom": 0, "band_gap_eV": 0.99, "magnetic_order": "antiferromagnetic"}, "run_times": {"this_property": ["HSE06 single point with band energies (16 atoms, 30 k-points, bands at 5 k-points, spin-polarised): 58 s on 16 vCPUs (AMD EPYC)."]}}